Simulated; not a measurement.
{"formula": "Na2Si2Se5", "space_group": "Cmcm", "property": "Bader charges", "method": {"name": "r²SCAN+rVV10, with Bader's analysis of the density", "program": "our DFT code", "known_error": "In our tests on over 100 crystals, our DFT code's and VASP's mean charges of an element differed by 0.01 e in the median, and by about 0.3 e at most, in perchlorates, where our DFT code's match a calculation with all the electrons."}, "notes": ["Sites are numbered by element in the order of the structure's list, and are given only where an element's atoms differ by 0.05 e or more.", "A Bader charge is not an oxidation state: in a salt it's usually smaller, and in an alloy it also counts how the atoms share the space.", "Our own script averages the atoms' charges, and gives any maximum of the density on a bond between two like atoms of a non-metal or metalloid to those atoms.", "The remaining notes are on the crystal's structure and ground state.", "The gap in r²SCAN+rVV10 is typically 20 to 30% too narrow, by our tests."], "values": {"mean_charges_e": {"Na": 0.87, "Si": 2.24, "Se": -1.25}, "charges_of_unlike_sites_e": {"Se1": -1.21, "Se2": -1.17, "Se3": -1.32, "Se4": -1.29, "Se5": -1.21}, "mean_basin_volumes_Å3": {"Na": 11.0, "Si": 8.2, "Se": 39.6}}, "structure": {"cell": {"a": 13.348, "b": 13.064, "c": 10.853}, "sites": [["Na", "8e", 0.1506, 0, 0], ["Na", "8g", 0.1705, 0.2453, 0.25], ["Si", "8f", 0, 0.2529, 0.5816], ["Si", "8g", 0.1352, 0.5478, 0.25], ["Se", "4c", 0, 0.4422, 0.25], ["Se", "4c", 0, 0.8511, 0.25], ["Se", "8f", 0, 0.1548, 0.0842], ["Se", "8g", 0.2282, 0.9535, 0.25], ["Se", "16h", 0.1426, 0.3516, 0.5762]], "relaxed_in": "r²SCAN+rVV10", "starting_structure": "a calculated one from the Materials Project"}, "ground_state": {"method": "r²SCAN+rVV10", "program": "our DFT code", "energy_above_hull_meV_per_atom": 0, "magnetic_order": "none"}, "run_times": {"this_property": ["Our DFT code, r²SCAN+rVV10 single point with Bader charges (36 atoms, 48 k-points): 34 s on 16 vCPUs (AMD EPYC)."]}}